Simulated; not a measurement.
{"formula": "C8H6ClNO", "space_group": "P2_1/c", "property": "orbital make-up of the electronic states", "method": {"name": "r²SCAN+rVV10, with Löwdin's projections of the states", "program": "our DFT code", "known_error": "In our tests on 61 crystals, our DFT code and VASP agreed within 0.05 eV on a centre and 1 point on a share nine times in ten, but another choice of orbitals often changes a share by 10 to 60% of itself, and typically moves a centre by 0.1 eV, or by 0.3 for an early metal's d and 0.7 for a metal's p."}, "notes": ["Our DFT code projects the states on free atoms' orbitals, made orthogonal by Löwdin's method, and our own script averages over energy, so counts and shares are approximate.", "A shell's centre is the mean energy of the middle 80% of its filled states, over all its element's atoms, and its marks are the means around their 10% and 90% points. Its count includes its share of the bonds, so a formally empty shell has one too.", "Energies are from the valence-band top, and states are counted down to −12 eV. A shell may have gaps between its marks, so its centre is a mean and needn't be a level. Weight in a distant band can pull a mark far out, and the centre too.", "The shares of the highest filled and the lowest empty state are means over any states that are degenerate with them. Those within 0.3 eV can differ, since a flatter band nearby can outweigh that state.", "The rest of the states lies in shells that aren't named, such as most elements' outer s, or in no orbital, as between the atoms.", "The remaining notes are on the crystal's structure and ground state.", "In a crystal of molecules, the gap in r²SCAN+rVV10 was typically 35 to 45% narrower than by G₀W₀ in our tests."], "caution": "Some of these results are doubtful; see the notes after them.", "structure": {"cell": {"a": 3.97, "b": 12.295, "c": 14.463, "beta": 91.89}, "sites": [["C", "4e", 0.0143, 0.1018, 0.1505], ["C", "4e", 0.0772, 0.5468, 0.2708], ["C", "4e", 0.0784, 0.7099, 0.3674], ["C", "4e", 0.0602, 0.2417, 0.0414], ["C", "4e", 0.2582, 0.6065, 0.2074], ["C", "4e", 0.2637, 0.7344, 0.8036], ["C", "4e", 0.2469, 0.14, 0.0127], ["C", "4e", 0.3525, 0.714, 0.2217], ["H", "4e", -0.0109, 0.5374, 0.7414], ["H", "4e", 0.1331, 0.7388, 0.0118], ["H", "4e", 0.233, 0.189, 0.5449], ["H", "4e", 0.3267, -0.0108, 0.0763], ["H", "4e", 0.3437, 0.6512, 0.8166], ["H", "4e", 0.4964, 0.7565, 0.1707], ["O", "4e", 0.41, 0.1276, 0.9426], ["N", "4e", 0.2035, 0.0628, 0.0784], ["Cl", "4e", 0.3758, 0.542, 0.1059]], "relaxed_in": "r²SCAN+rVV10", "starting_structure": "a measured one from the Crystallography Open Database"}, "values": {"filled_shells": {"C 2p": {"electrons_per_atom": 2.7, "centre_eV": -5.4, "lower_mark_eV": -9.6, "upper_mark_eV": -1.4}, "H 1s": {"electrons_per_atom": 0.6, "centre_eV": -6.54, "lower_mark_eV": -10.7, "upper_mark_eV": -3.8}, "O 2p": {"electrons_per_atom": 4.7, "centre_eV": -3.98, "lower_mark_eV": -7.5, "upper_mark_eV": -1.4}, "N 2p": {"electrons_per_atom": 3.7, "centre_eV": -6.48, "lower_mark_eV": -10.9, "upper_mark_eV": -1.2}, "Cl 3p": {"electrons_per_atom": 5.1, "centre_eV": -3.66, "lower_mark_eV": -6.8, "upper_mark_eV": -2.0}}, "shares_within_0.3_eV_of_the_valence_band_top_percent": {"C 2p": 67, "N 2p": 19, "O 2p": 9, "Cl 3p": 3, "H 1s": 1, "the rest": 1}, "shares_within_0.3_eV_of_the_conduction_band_bottom_percent": {"C 2p": 75, "H 1s": 9, "O 2p": 6, "Cl 3p": 2, "N 2p": 2, "the rest": 7}, "shares_of_the_highest_filled_state_percent": {"C 2p": 67, "N 2p": 21, "O 2p": 8, "Cl 3p": 2, "H 1s": 1, "the rest": 1}, "shares_of_the_lowest_empty_state_percent": {"C 2p": 68, "H 1s": 12, "O 2p": 8, "N 2p": 2, "Cl 3p": 1, "the rest": 8}}, "ground_state": {"method": "r²SCAN+rVV10", "program": "our DFT code", "energy_above_hull_meV_per_atom": 254, "magnetic_order": "none"}, "notes_on_the_results": {"notes": ["What a shell has below the lowest energy that is counted, as in the 2s bands of N, O and F, is left out, so its count can be short. That limit may run through a band here, so the marks and centres of H 1s and N 2p may depend on it.", "The remaining notes are on the crystal's structure and ground state.", "Its cell's a ends 7% shorter than in the measured structure from which it began. The calculation leaves out thermal and zero-point expansion."]}, "run_times": {"this_property": ["Our DFT code, r²SCAN+rVV10 single point with density of states (68 atoms, 63 k-points, 280-point k-mesh for the density of states): 1.8 min on 16 vCPUs (AMD EPYC)."]}}